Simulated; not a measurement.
{"formula": "Bi2Ti2O7", "space_group": "C2/m", "property": "point defect", "of": {"defect": "N on O's site", "site": ["O", "4i", 0.3922, 0, 0.7719]}, "method": {"name": "r²SCAN supercell at one k-point, searched from several starting structures in PBEsol, relaxed in VASP, given its energies by single points in our DFT code, corrected for its size, and set against HSE06's band edges", "program": "VASP 6.6.1 for the supercells' structures, with our DFT code for their energies, our DFT code for the band edges and the permittivity, and pydefect 0.10.1 for the correction", "known_error": "Twenty-four acceptors' levels were 0.26 eV from measured ones on average, and mostly too deep; formation energies were 0.5 eV off for Schottky and Frenkel pairs, nearly all in halides, and a like calculation of neutral oxygen vacancies was 0.8 eV off. All those tests but the oxygen vacancies' had VASP's energies for the supercells, and not our DFT code's. The cells weren't relaxed again in our DFT code, which would usually change the energies only slightly. A capture's relaxation and emission peak are more sensitive to that."}, "notes": ["N₂ and O₂ are taken as no richer than at 1000 K and 1 bar, and all else is at 0 K.", "The remaining notes are on the crystal's structure and ground state.", "With spin–orbit coupling a gap in r²SCAN is usually too narrow, so it needn't be nearer the real one than the gap without."], "caution": "Some of these results are doubtful; see the notes after them.", "structure": {"cell": {"a": 7.598, "b": 8.203, "c": 5.18, "beta": 96.2}, "sites": [["Bi", "4g", 0, 0.2845, 0], ["Ti", "4i", 0.2391, 0, 0.4594], ["O", "2c", 0, 0, 0.5], ["O", "4i", 0.3922, 0, 0.7719], ["O", "8j", 0.2254, 0.3279, 0.7408]], "relaxed_in": "r²SCAN", "starting_structure": "a calculated one from the Alexandria database"}, "values": {"host_band_gap_eV": 3.86, "stable_charges": null, "transition_levels": [{"charges": "+3/+1", "above_valence_band_eV": null, "below_conduction_band_eV": null}, {"charges": "+1/0", "above_valence_band_eV": null, "below_conduction_band_eV": null}, {"charges": "0/-1", "above_valence_band_eV": null, "below_conduction_band_eV": null}], "formation_energy_with_fermi_level_at_valence_band_top_eV": {"+3": null, "+2": null, "+1": null, "0": 3.65, "-1": 4.49}, "formation_energy_with_fermi_level_in_mid_gap_eV": 2.56, "growth_for_these_energies": {"favours_the_defect": "most", "chemical_potentials_from_elements_at_0_K_eV": {"N": -1.03, "O": -2.25}, "in_equilibrium_with": ["the phases into which the crystal would decompose, in its place", "elemental Bi", "N₂ gas at 1000 K and 1 bar", "solid Bi₄Ti₃O₁₂ from the Materials Project", "solid Bi₂Ti₄O₁₁ from the Materials Project"]}, "unpaired_electrons": {"+3": null, "+1": null, "0": 1, "-1": 0}, "capture_of_a_carrier": {"charge_before": 0, "captures": "electron", "zero_phonon_line_eV": 3.01, "relaxation_energy_eV": 0.89, "mean_phonon_energy_meV": 57, "huang_rhys_factor": null, "classical_barrier_to_nonradiative_capture_eV": null, "emission_peak_if_radiative_eV": 2.12, "emission_width_at_300_K_eV": 0.59}}, "ground_state": {"method": "r²SCAN", "program": "our DFT code", "energy_above_hull_meV_per_atom": 47, "magnetic_order": "none"}, "notes_on_the_results": {"notes": ["Charges from +3 to −1 were calculated, in a supercell of 66 atoms whose images lie 9.7 Å apart. There, at one mean-value k-point, away from Γ, VASP relaxed 20 defect structures with PBEsol, and then, with r²SCAN, the best at each charge that the defect held. A relaxation stops, often at its first step in the second functional, once it is predicted to gain under 4 meV more in the first or 8 meV in the second, and that gain is counted. One that runs out of steps may have up to 50 meV left. The size correction (after Kumagai and Oba) uses a static permittivity of 14 to 42 by axis. Of three sites it is on the one that is lowest at a charge of −1, by 0.26 and 0.37 eV in PBEsol. Its other charges were started only there, and on another site its levels may differ.", "Aligned by the mean electrostatic potential, HSE06's valence-band top lies 0.40 eV below r²SCAN's, and its conduction-band bottom 0.36 eV above r²SCAN's, whose gap is 3.10 eV with the supercell's settings. These values leave out spin–orbit coupling, which narrows the ground state's gap by 0.32 eV. Unless it is said below, a deep level stays put while those edges move, so its depth changes by that edge's shift.", "The formation energies and levels are from single points in our DFT code with r²SCAN, at the same k-point, on the structures that VASP relaxed: the perfect cell's and the defect's at charges of +3, +2, +1, 0 and −1. The elements' energies are our DFT code's too, as the chemical potentials are. The structures, the spins, the orbitals that decide which states count and the relaxation that follows a capture are VASP's. So are r²SCAN's own gap and band edges above, and the energy by which the perfect crystal traps a carrier, which therefore compares only roughly with the energies here.", "At a charge of −1, it has 1 Ti at 1.87 Å and 2 Bi at 2.17 Å, where O had 1 Ti at 1.89 Å and 2 Bi at 2.23 Å. At a charge of 0, with one unpaired electron and 67% of the atoms' spin on one N, it has 1 Ti at 1.99 Å and 2 Bi at 2.26 Å, where O had 1 Ti at 1.89 Å and 2 Bi at 2.23 Å. At a charge of +1, it has 1 Ti at 1.90 Å and 2 Bi at 2.11 to 2.20 Å, where O had 1 Ti at 1.89 Å and 2 Bi at 2.23 Å. At a charge of +3, it has 2 O at 1.36 to 1.50 Å and 2 Bi at 2.38 Å, where O had 1 Ti at 1.89 Å and 2 Bi at 2.23 Å (of which 1 Ti is now 3.62 Å away), and lies 1.7 Å off the site, and 3 O atoms have moved 0.9 to 1.0 Å off their sites.", "These energies put the crystal 47 meV per atom above its competing phases of other formulas, so it is taken as level with them, which narrows the chemical potentials' range or fixes them.", "At a charge of 0 the defect can capture an electron from the conduction-band bottom, which frees 3.01 eV. The atoms then move, by 3.1 amu^½ Å in mass-weighted distance, and give 0.89 eV to phonons, so the emission peaks at 2.12 eV. Of that relaxation, 0.29 eV is the correction for the cell's size, mostly for the ions' polarisation beyond it. The motion and its forces are only those within the cell. By the forces that set off that motion, the phonons' mean energy is 57 meV. That makes the band 0.53 eV wide at half its height in the cold, and 0.59 eV at 300 K. The classical barrier to capture and the Huang–Rhys factor are too sensitive to the small forces that were left on the initial structure to be given. Any error in HSE06's gap passes into these energies. Stiff modes rule the phonons' mean energy, so a Huang–Rhys factor made from it would be a lower bound. The electron is taken from its band's edge, though by this method it first traps itself in this crystal, by 0.31 eV, which would lower the zero-phonon line by as much. In our tests in GaN, this method's emission peaks were 0.15 to 0.9 eV too low.", "At a charge of +1 at least one starting structure didn't settle, or rearranged the whole cell, and is left out.", "The charge 0 came out stable by no more than this method's error, so it may not be stable at all. Only the nearest neighbours are listed, so longer bonds may be left out. In such a compound of Bi and Ti, HSE06's gap may be too wide as well as too narrow, and the levels' depths err with it. The edges' error also passes into the formation energies of charged states, and of those with a shallow or localised carrier.", "With two or more holes, this defect may have a lower structure than the search found, since the atoms around it can then bond or move in more ways than were tried. So the values that this is likeliest to change aren't given, and the others are for the structures that were found.", "The remaining notes are on the crystal's structure and ground state.", "Another structure of this formula, one from the Materials Project in space group Pna2_1, lies 29 meV per atom below the crystal.", "Without spin–orbit coupling, a wide gap in r²SCAN of an oxide of Bi is typically within about 10% of the measured edge of absorption."]}, "run_times": {"this_property": ["Our DFT code, r²SCAN single point, 7 runs: from 7 s (11 atoms, 54 k-points) to 53 s (66 atoms, 1 k-point, spin-polarised, charged cell) on 4 vCPUs, summing to 3.1 min.", "Our DFT code, HSE06 single point with band energies (11 atoms, 36 k-points, bands at 4 k-points): 45 s on 16 vCPUs (AMD EPYC).", "Our DFT code, r²SCAN single point with band energies (11 atoms, 128 k-points, bands at 4 k-points): 8 s on 4 vCPUs (AMD EPYC).", "Our DFT code, r²SCAN DFPT Γ-point phonons, permittivity and Born charges with their ground state (11 atoms, 54 k-points, further k-points of its own for the field's response): 20 s on 16 vCPUs (AMD EPYC).", "pydefect, finite-size charge corrections, 24 runs: 2 to 5 s each on 4 vCPUs (AMD EPYC), summing to 64 s.", "Its runs, timed or not, include those on the perfect crystal, and any on an element, but not those behind its hull of competing phases."]}}